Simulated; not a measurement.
{"step": "RuH* + H* → Ru* + H2*", "face": "Ru(0001)", "about": "Part of a network of reactions for the thermal atomic layer deposition of Ru on itself. The slab was cut from the crystal at rev-vdW-DF2's lattice (a = 2.711, c = 4.276 Å), and is 6.4 Å thick, with its lowest 50% of atoms held. In rev-vdW-DF2's tests of this slab with Cl, CO and an adatom, a finer k-mesh than the energies' moved an energy of adsorption by up to 0.01 eV (0.5%), a wider cell (where the site was the same) by 0.01 eV (0.6%), and more held layers by 0.07 eV (3.3%), where the percentages are of those energies' mean size.", "method": "Plane-wave PAW DFT in our DFT code. rev-vdW-DF2 made the structures and vibrations, from starts that learned potentials proposed, and r²SCAN+rVV10, optB88-vdW and RPBE are single points on those structures. optB88-vdW is close kin to rev-vdW-DF2, so their agreement shows little, and RPBE has no dispersion, so it binds large fragments too weakly. A star marks what is adsorbed. Each fragment is alone in its cell on a clean face, where a film that grows is crowded and rough. Energies are electronic, with no zero-point energy unless they say so. The slab is Ru64, with its lowest 32 atoms held, in a cell of 1.02 nm² by 22.5 Å, with a dipole correction. Its k-mesh is 2×2 shifted for structures and 3×3 shifted for energies, which are extrapolated from a Gaussian smearing of 0.2 eV. Each energy had a search for lower electronic states. rev-vdW-DF2's also tested for a magnet, and the other methods have spin only where it found one. Wavenumbers are with the slab held still, so by the reduced mass the stretch of a bond to one of its atoms is too low, by up to about half where that atom is much the lighter. Reactants and products are each at their lowest found, and apart, from runs that aren't among those timed here. For a metal complex that any cycle doses, a whole silane, H2, O2, O3 and N2O, that is only among the forms in which it lands from the gas. Atoms count as bonded within 1.22 times the sum of their covalent radii plus 0.1 Å, and hollows of different stacking aren't told apart.", "search": "The learned potential PET-MAD began 18 scans and 40 guesses with the bonds half made, and refined the lowest, which it also tried at 24 other places. Another learned potential climbed from 32 copies of the lowest tops. DFT tried 1 of the lowest paths, and a lower one may exist. Moves between sites and conformers are taken to be faster than the step. One calculator jumped between all these structures, which is the likely cause of any warning on its trajectory's energy.", "known_errors": ["Against 15 barriers of small molecules on Ru, Rh, Ir and NiAl, derived from measurements (three are those of functionals that match molecular beams, one of them RPBE), the mean absolute error was 0.41 eV (46% of the mean size) in rev-vdW-DF2, 0.50 (55%) in r²SCAN+rVV10, 0.35 (39%) in optB88-vdW and 0.16 (18%) in RPBE. On average rev-vdW-DF2 put the 7 from the gas 0.56 eV (77%) too low, the 5 splittings on the surface 0.29 eV (31%) too low and the 3 recombinations 0.28 eV (22%) too high. In rev-vdW-DF2, 29 differences between them of over 0.2 eV (0.87 on average) were 58% off, and 86% had the right sign. So rev-vdW-DF2 missed our pass mark (0.2 eV and 25%, with differences under 50% off and 85% right in sign). RPBE met it. Trends between faces are barely tested. No measured case had a halogen, a precursor or a large ligand, or was on Mo or a silicide.", "In all 26 whole reactions that were checked against tabulated enthalpies (of metal halides, carbonyls and RuO₄), all four methods put the way from the gaseous precursor to the film too far uphill, by a mean 1.6 to 1.9 eV a molecule (47% to 57% of the mean size). Their spread doesn't show this error, and how it's shared among the steps is unknown.", "A random 162 steps were searched again on PET-MAD alone, about three times as hard and from another seed. In rev-vdW-DF2 its top was over 0.1 eV lower (about 14% of a typical barrier) in 24, and that much higher in 11. Only 10 of the lower ones were converged saddles that lead to the products, and those were at most 0.5 eV lower.", "As a test of the program alone, VASP made r²SCAN+rVV10 single points on the same structures for 1099 steps of smaller fragments without spin. Its barriers differed from our DFT code's by a mean 0.004 eV (0.6% of their mean size), and by at most 0.03."], "outcome": "The top is a saddle that was converged on DFT's forces, with a negative curvature along its mode. DFT relaxations from its two sides gave the structures before and after it. Those could stop at 0.05 eV/Å, so either may be a shelf and no true minimum.", "top_above_the_reactants_eV": {"rev-vdW-DF2": 0.6, "r²SCAN+rVV10": 0.65, "optB88-vdW": 0.59, "RPBE": 0.6, "range": "0.06 eV, 10% of their mean size (0.06 eV without RPBE)"}, "reaction_energy_eV": {"rev-vdW-DF2": 0.47, "r²SCAN+rVV10": 0.52, "optB88-vdW": 0.45, "RPBE": 0.45, "range": "0.07 eV, 15% of their mean size (0.07 eV without RPBE)", "signs": "agree"}, "rates": {"about": "By transition-state theory, at kT/h over the highest in free energy of the top and the two sides, with no tunnelling, diffusion or count of equivalent paths. Where two fragments meet, a constant is per site, and is to be multiplied by both coverages. The adsorbate's atoms vibrate harmonically on a rigid slab, with imaginary modes and those under 50 cm⁻¹ raised to that, which understates the entropy of what is loosely bound.", "°C": [200, 300, 400], "forward": {"rev-vdW-DF2_zero_point_change_to_the_top_eV": -0.06, "rev-vdW-DF2_prefactor_over_the_top_at_300_°C_per_s": "6.6e+13", "log10_rate_constant_per_s": {"rev-vdW-DF2": [7.9, 9.1, 9.9], "r²SCAN+rVV10": [7.4, 8.7, 9.5], "optB88-vdW": [8.0, 9.1, 9.9], "RPBE": [7.9, 9.0, 9.8], "range": [0.6, 0.4, 0.4], "range_without_RPBE": [0.6, 0.4, 0.4]}}, "backward": {"rev-vdW-DF2_zero_point_change_to_the_top_eV": -0.08, "rev-vdW-DF2_prefactor_over_the_top_at_300_°C_per_s": "1.3e+13", "log10_rate_constant_per_s": {"rev-vdW-DF2": [12.5, 12.7, 12.8], "r²SCAN+rVV10": [12.6, 12.7, 12.8], "optB88-vdW": [12.3, 12.5, 12.7], "RPBE": [12.3, 12.5, 12.6], "range": [0.3, 0.2, 0.2], "range_without_RPBE": [0.3, 0.2, 0.1]}}}, "in_rev-vdW-DF2": {"apart": {"RuH*": "Ru to 3 Ru; H to 1 Ru", "H*": "H to 3 Ru", "Ru*": "Ru to 3 Ru", "H2*": "H to 1 Ru (×2)"}, "along_the_path": {"before": {"eV_against_the_top_on_the_structures_mesh": -0.39, "parting_Ru1–H2_Å": 1.93, "forming_H2–H3_Å": 3.01, "bonded": "Ru to 3 Ru; H to 1 Ru; H to 3 Ru"}, "top": {"eV_against_the_top_on_the_structures_mesh": 0.0, "parting_Ru1–H2_Å": 2.98, "forming_H2–H3_Å": 1.13, "bonded": "Ru to 3 Ru; H to 1 Ru (×2)"}, "after": {"eV_against_the_top_on_the_structures_mesh": -0.03, "parting_Ru1–H2_Å": 2.91, "forming_H2–H3_Å": 0.92, "bonded": "Ru to 3 Ru; H to 1 Ru (×2)"}}, "at_the_top": {"bonds_to_the_slab_Å": {"Ru1–Ru(s)": [2.37, 2.37, 2.38], "H2–Ru(s)": [1.67], "H3–Ru(s)": [1.68]}, "bader_charge_e": -0.17, "bader_charges_e": {"Ru1": -0.04, "H2": -0.08, "H3": -0.06}, "work_function_eV": {"clean": 5.3, "with_it": 4.82}, "d_band_centre_of_the_bonded_atoms_when_clean_eV": -1.46, "largest_move_of_a_slab_atom_Å": 0.18, "wavenumbers_cm-1": "703i 94 115 116 211 309 318 1772 1847", "structure_Å": "Ru1 0.00 0.00 1.70; H2 0.02 -2.98 1.76; H3 -0.06 -4.08 1.50; Ru(s) 1.48 -0.86 0.06; Ru(s) 0.00 1.72 0.07; Ru(s) -1.49 -0.86 0.07; Ru(s) -0.01 -3.16 0.10"}}, "run_times": ["a search for a fragment's poses with the learned potential PET-MAD (66 atoms): 146 s on 16 vCPUs (AMD EPYC).", "a search for a step's saddles with the learned potential PET-MAD (67 atoms): 1,514 s on 16 vCPUs (AMD EPYC).", "rev-vdW-DF2 search for a saddle and its ends in our DFT code, with the learned potential PET-MAD choosing the steps (67 atoms): 432 s on 16 vCPUs (AMD EPYC).", "rev-vdW-DF2 relaxation of a slab in our DFT code (64 atoms): 29 s on 16 vCPUs (AMD EPYC).", "rev-vdW-DF2 single point on a slab in our DFT code, with a search for lower electronic states, 3 runs (64 to 67 atoms): 16 to 367 s each on 16 vCPUs (AMD EPYC).", "r²SCAN+rVV10 single point on a slab in our DFT code, with a search for lower electronic states, 2 runs (64 to 67 atoms): 130 to 159 s each on 16 vCPUs (AMD EPYC, Intel Xeon).", "optB88-vdW single point on a slab in our DFT code, with a search for lower electronic states, 2 runs (64 to 67 atoms): 32 to 59 s each on 16 vCPUs (AMD EPYC).", "RPBE single point on a slab in our DFT code, with a search for lower electronic states, 2 runs (64 to 67 atoms): 24 to 56 s each on 16 vCPUs (AMD EPYC).", "searches for saddles and their ends with a learned potential, and not DFT (67 atoms): 13 s on one shared H100.", "rev-vdW-DF2 force constants of an adsorbate by finite differences in our DFT code (67 atoms): 254 s on 16 vCPUs (AMD EPYC)."]}